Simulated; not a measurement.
{"formula": "TaW3", "space_group": "Fm-3m", "property": "dilute substitutional solute", "of": {"solute": "Mn"}, "method": {"name": "r²SCAN supercell, relaxed in a fixed cell and corrected for its strain", "program": "dft", "known_error": "In pure non-magnetic metals, plain r²SCAN missed 22 measured heats of solution by 0.13 eV on average and up to 0.5, 32 changes of volume by 0.6 Å³ and up to 3.8, with transition metals' the worst, and 18 bindings with a vacancy by 0.07 eV and up to 0.2, and all three heats at saturation were 0.3 to 0.7 eV too high; no compound was checked."}, "notes": ["One atom of Mn took the place of one of W or Ta in a supercell of 64 atoms that repeats every 11.1 Å, and the atoms were relaxed in the fixed cell. Each of three unlike sites was calculated.", "No site between the atoms was calculated. Each relaxation kept its starting symmetry, so a lower form with less would have been missed. Zero-point motion and the entropy of vibrations are left out.", "An element's sites are numbered in the order in which the structure lists them.", "The values leave out spin–orbit coupling."], "structure": {"cell": {"a": 6.39}, "sites": [["Ta", "4a", 0, 0, 0], ["W", "4b", 0.5, 0.5, 0.5], ["W", "8c", 0.25, 0.25, 0.25]], "relaxed_in": "r²SCAN", "starting_structure": "an ordered model of a disordered alloy, made by putting other elements into a structure from the Materials Project or the Crystallography Open Database and relaxing it with the learned potential PET-OMat"}, "values": {"replaces": "W", "site": ["W", "8c", 0.25, 0.25, 0.25], "heat_of_solution_from_its_element_eV": 0.75, "chemical_potential_of_the_replaced_atom_for_that_heat_from_its_element_eV": -0.03, "heat_of_solution_at_saturation_eV": 0.75, "change_of_volume_Å3_per_solute_atom": -4.2}, "ground_state": {"method": "r²SCAN", "program": "dft", "energy_above_hull_meV_per_atom": 6, "magnetic_order": "none"}, "notes_on_the_results": {"notes": ["Its heat of solution on W2 is 0.75 eV, counted from antiferromagnetic δ-Mn (space group Im-3m, lower in r²SCAN than its usual form). That is for the growth of the host that favours the solute most, with a chemical potential, counted from the element at 0 K, of −0.03 eV for W, in equilibrium with solid TaW₂ from OQMD. It would be 1.03 eV on Ta and 1.25 eV on W1, in the growth that favours each. None of the compounds of Mn that were calculated would form first in that growth, so the heat at saturation is the same. The higher that is, the less dissolves.", "Relaxing moves the nearest atoms: 4 Ta by 0.05 Å inwards on average; 10 W by 0.01 Å inwards on average. By the cell's stress and the host's bulk modulus, each atom of Mn would shrink the crystal by 4.2 Å³, or 26% of a mean atom's volume. For the fixed cell's strain, 0.01 eV has been taken off its energy there. The Mn has next to no moment."]}, "run_times": {"this_property": ["Choice of a supercell: 3 s on 16 vCPUs (AMD EPYC).", "r²SCAN single point, 3 runs (4 atoms, 3,456 k-points): 6 to 10 s each on 4 vCPUs (AMD EPYC), summing to 26 s.", "r²SCAN single point, 6 runs (64 atoms): from 33 s (3×3×3 k-mesh, spin-polarised) to 2.1 min (6×6×6 k-mesh, spin-polarised) on 16 vCPUs (AMD EPYC), summing to 8.7 min.", "r²SCAN relaxation in a fixed cell, 9 runs (64 atoms, 3×3×3 k-mesh): from 19 s (3 steps) to 1.7 min (spin-polarised, 5 steps) on 16 vCPUs (AMD EPYC), summing to 6.8 min.", "Together these used 4.2 vCPU-hours.", "Its runs, timed or not, include those on the perfect crystal, but not any shared ones behind its elements' energies and its competing phases."]}}